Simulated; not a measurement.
{"formula": "SrMgNi(PO4)2", "space_group": "P-1", "property": "lattice thermal conductivity", "of": {"temperature_K": 600}, "method": {"name": "the phonons' Boltzmann equation with three-phonon, four-phonon and isotope scattering but none by spins, and wave-like tunnelling between branches, on forces from r²SCAN+U", "program": "The DFT code, phono3py 4.13 and FourPhonon 1.3, with our own scripts for the force constants", "known_error": "In our test of r²SCAN near 300 K on 7 crystals with such strongly damped phonons, it was typically a factor of 1.4 from the measured value, and mostly too low. None of those was a metal or a magnet, or held hydrogen."}, "notes": ["The crystal is taken as perfectly ordered, and any mixing of its elements on one kind of site, as in a solid solution, would usually lower the conductivity, and greatly if their masses differ widely.", "The conductivity is a mean over directions, for the perfect lattice as it is at 0 K, whether or not that survives to this temperature.", "The force constants were fitted to the forces in 70 randomly displaced supercells, with Born charges found by perturbation theory with PBEsol+U, on the crystal as relaxed in that, with a U of 6.2 eV on Ni.", "The forces are those of the antiferromagnetic state that was calculated, at 0 K. Heat that the spins carry is left out, and so is their scattering of phonons. That scattering would lower the lattice's part, above all where the spins are disordered. In our test at 300 K, MnF₂, MnO and MnTe, and NiO and Fe₂O₃ with a U, came out at 0.7 to 1.4 times their measured conductivities, but Cr₂O₃ at 3.4 times.", "The strongest bonds set the cubic forces' share, which says little of a loosely held atom.", "The carriers' medians are weighted by the heat that each mode carries, and that of the free path needn't be the product of the other two. These medians follow whichever modes still carry the heat, so more scattering can raise them.", "Branches are counted from the lowest at each wavevector.", "The phonons' mesh has 245 wavevectors, and a listed mode's share of the heat is that of all its equivalent wavevectors together. The modes nearest Γ also stand for the longer waves that the mesh misses, so their shares, and those of the lowest frequencies, depend on the mesh. The four-phonon rates are sampled at random, so the lifetime and share of a mode that is scattered mostly that way can be far off.", "Tunnelling between branches is in the conductivity, and is left out of the shares of the heat and of the medians.", "An element's sites are numbered in the order in which the structure lists them.", "The heat capacity and the diffusivity too are the vibrations' alone.", "Wavevectors q are in the reciprocal axes of the conventional cell.", "The remaining notes are on the crystal's structure and ground state.", "In our tests on oxides of divalent Mn or Ni, the gap in r²SCAN with a U was mostly too narrow, by up to 1.8 eV.", "r²SCAN+U can choose the wrong magnetic order, or give one to a crystal that really has none."], "caution": "Some of these results are doubtful; see the notes after them.", "structure": {"cell": {"a": 5.466, "b": 6.763, "c": 9.187, "alpha": 110.67, "beta": 101.03, "gamma": 98.06}, "sites": [["Sr", "2i", 0.2424, 0.1989, 0.4434], ["Mg", "2i", 0.4924, 0.401, 0.1565], ["Ni", "2i", 0.1414, 0.8549, 0.0596], ["P", "2i", 0.1073, 0.5723, 0.2588], ["P", "2i", 0.3449, 0.0277, 0.804], ["O", "2i", 0.1171, 0.4067, 0.0935], ["O", "2i", 0.1195, 0.9539, 0.8676], ["O", "2i", 0.1488, 0.4801, 0.7019], ["O", "2i", 0.1554, 0.8019, 0.2618], ["O", "2i", 0.2477, 0.0026, 0.6315], ["O", "2i", 0.337, 0.547, 0.3737], ["O", "2i", 0.4553, 0.1158, 0.1887], ["O", "2i", 0.5041, 0.7384, 0.0778]], "relaxed_in": "r²SCAN+U (U = 2.4 eV on Ni)", "starting_structure": "a calculated one from the Materials Project"}, "values": {"conductivity_W_per_m_K": 1.7, "conductivity_by_axis_W_per_m_K": {"a": 1.9, "b": 1.6, "c": 1.5}, "principal_conductivities_W_per_m_K": [1.5, 1.6, 2.0], "isotopically_pure_conductivity_W_per_m_K": 1.7, "conductivity_in_100_nm_grains_W_per_m_K": 1.5, "conductivity_by_axis_within_one_100_nm_grain_W_per_m_K": {"a": 1.7, "b": 1.4, "c": 1.4}, "frequency_below_which_heat_is_carried_in_100_nm_grains_cm-1": {"50%": 65, "90%": 239}, "percent_of_heat_by_the_lowest_three_branches_in_100_nm_grains": 67, "lattice_thermal_diffusivity_mm2_per_s": 0.54, "isochoric_heat_capacity_MJ_per_m3_K": 3.1, "heat_carriers": {"median_free_path_nm": 11, "median_speed_km_per_s": 3.3, "median_lifetime_ps": 3.1, "percent_of_heat_capacity_that_carries_half_the_heat": 0.42}, "frequency_below_which_heat_is_carried_cm-1": {"50%": 61, "90%": 201}, "percent_of_heat_by_frequency_cm-1": {"0 to 50": 40, "50 to 100": 35, "100 to 150": 10, "150 to 200": 5, "200 to 250": 2, "250 to 300": 1, "300 to 350": 1, "350 to 400": 1, "400 to 450": 0, "450 to 500": 1, "over 500": 5}, "percent_of_heat_by_branch": {"1": 19, "2": 33, "3": 20, "4": 3, "5": 2, "6": 2, "7 to 78": 20}, "modes_that_carry_the_most_heat": [{"branch": 2, "at": "q = (0, 1/7, −1/5)", "equivalent_wavevectors": 2, "frequency_cm-1": 29, "speed_km_per_s": 3.3, "lifetime_ps": 21, "percent_of_heat": 4.0}, {"branch": 3, "at": "q = (0, 0, 1/5)", "equivalent_wavevectors": 2, "frequency_cm-1": 50, "speed_km_per_s": 6.0, "lifetime_ps": 5.9, "percent_of_heat": 3.8}, {"branch": 3, "at": "q = (1/7, 0, 0)", "equivalent_wavevectors": 2, "frequency_cm-1": 65, "speed_km_per_s": 6.5, "lifetime_ps": 3.9, "percent_of_heat": 3.5}, {"branch": 2, "at": "q = (0, 1/7, 0)", "equivalent_wavevectors": 2, "frequency_cm-1": 30, "speed_km_per_s": 3.9, "lifetime_ps": 14, "percent_of_heat": 3.4}, {"branch": 2, "at": "q = (1/7, 0, 0)", "equivalent_wavevectors": 2, "frequency_cm-1": 34, "speed_km_per_s": 3.7, "lifetime_ps": 9.6, "percent_of_heat": 2.8}, {"branch": 1, "at": "q = (1/7, 0, 0)", "equivalent_wavevectors": 2, "frequency_cm-1": 30, "speed_km_per_s": 3.2, "lifetime_ps": 11, "percent_of_heat": 2.5}, {"branch": 3, "at": "q = (0, 1/7, 0)", "equivalent_wavevectors": 2, "frequency_cm-1": 44, "speed_km_per_s": 6.0, "lifetime_ps": 3.5, "percent_of_heat": 2.2}, {"branch": 2, "at": "q = (0, 0, 1/5)", "equivalent_wavevectors": 2, "frequency_cm-1": 31, "speed_km_per_s": 3.7, "lifetime_ps": 8.8, "percent_of_heat": 2.2}], "heat_capacity_weighted_anharmonic_linewidth_percent_of_frequency": 5.9, "cubic_forces_at_classical_thermal_displacements_percent_of_harmonic": 18, "four_phonon_percent_of_heat_carrying_phonons_scattering": 18, "tunnelling_percent_of_conductivity": 37}, "ground_state": {"method": "r²SCAN+U", "program": "dft", "energy_above_hull_meV_per_atom": 0, "magnetic_order": "antiferromagnetic"}, "notes_on_the_results": {"notes": ["The direction of the lowest principal value lies 33° from the normal to a and b.", "The conductivity would be 16% higher without four-phonon scattering, and unchanged in the relaxation-time approximation.", "Our own correction for the longest sound waves, which phono3py's mesh samples poorly, gives 12% of the conductivity.", "The grains' walls are taken to scatter every phonon. The conductivity in grains includes 0.62 W/(m K) of tunnelling, which was calculated again with the walls' scattering added to the modes' widths. The values by axis within one grain include tunnelling.", "Tunnelling isn't calculated again for the mean values without four-phonon scattering and with one isotope of each element, but is held at 0.62 W/(m K).", "By the fitted force constants, the lowest optical mode at Γ is 80 cm⁻¹, with 69% of its kinetic energy on Sr and 21% on O; and the lowest mode of the waves that double the cell, at q = (1/2, 1/2, 0), is 43 cm⁻¹, with 43% of its kinetic energy on O (18% on O8), 24% on Mg, 15% on P (12% on P2) and 10% on Sr. A mode can be low because its atoms are heavy, so these shares needn't show which atom is held most loosely.", "At 600 K its phonons are strongly damped. Heat then also shifts their frequencies, which is left out, and can change the value by a third or more.", "A separate calculation of its harmonic spectrum, by frozen waves, found no imaginary mode at its own wavevectors."]}, "run_times": {"this_property": ["Drawing of randomly displaced supercells: 10 s on 4 vCPUs (AMD EPYC).", "r²SCAN+U single point, 74 runs (spin-polarised): from 35 s (156 atoms, 2 k-points) to 4.2 min (260 atoms, 4 k-points) on 16 vCPUs (AMD EPYC), summing to 96 min.", "PBEsol+U single point, 2 runs (52 atoms, spin-polarised): 16 s (3×3×3 k-mesh) and 35 s (60 k-points) on 16 vCPUs (AMD EPYC).", "PBEsol+U relaxation (52 atoms, 3×3×3 k-mesh, spin-polarised, 6 steps): 28 s on 16 vCPUs (AMD EPYC).", "PBEsol+U single point with band energies, 2 runs (52 atoms, 60 k-points, spin-polarised): 47 s (bands at 30 k-points) and 1.7 min (bands at 106 k-points) on 16 vCPUs (AMD EPYC).", "PBEsol+U DFPT permittivity and Born charges with their ground state (52 atoms, 3×3×3 k-mesh, further k-points of its own for the field's response, spin-polarised): 2.2 min on 16 vCPUs (AMD EPYC).", "phono3py and FourPhonon, phonon Boltzmann transport with three-phonon scattering and randomly sampled four-phonon processes, after a fit of force constants to given forces (26 atoms, 245 three-phonon q-points): 27 min on 16 vCPUs (AMD EPYC).", "Together these used 35 vCPU-hours."]}}